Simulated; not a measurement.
{"title": "The resistivity that dilute N adds to TaSi2", "method": "Plane-wave PAW DFT in our DFT code, at 570 eV with a Fermi–Dirac smearing of 0.1 eV. In a small cell of 72 sites, r²SCAN relaxed each defect from one or more shaken starts with no symmetry, and the lowest end was searched for lower electronic and magnetic states in each functional but LAK, which is run without spin, and only where r²SCAN finds no moment. A moment that gains under 0.01 eV is dropped. That form, and up to two within 0.2 eV of it, were then relaxed with their symmetry held in a large cell of 243 sites at the crystal's own lattice, which chose between them. The resistivity is that of a lone defect in the infinite metal, to all orders in the large cell's self-consistent potential (on 3×3×3 k-points), and is averaged over its equivalent sites and orientations. One at.% is one defect for each 100 of the crystal's atoms. PBEsol, RPBE and LAK take the same structure, scaled to their own volume of the crystal. It's the cold, dilute limit, with no phonons, clusters or Kondo effect, and with no spin–orbit coupling unless that is named.", "our tests": "In our r²SCAN tests on about ten symmetric defects in six good metals, a denser mesh or a smearing of 0.04 eV changed the resistivity by at most 2%, and a cell of half the size by at most 4% (or 5% for one very weak scatterer). On 28 impurities' places, about twice as many fresh starts of the same kinds found nothing lower by more than about 0.01 eV, but other kinds of start often did. The functionals' spread is no bound on the error. Every guest between the sites also had a separate search, which began with it in a host atom's place. That found a lower form for about one in twelve, all in compounds, and their records give that form or tell of it. About half of all the guests between the sites also had a wider search in VASP, which led to a form lower than ours for about 4% of them, so some of the rest probably have one too. Where H, B, C, N, O, F, P, S, Cl or Ar stands for a host atom, it was also searched from farther off that site. That found a lower form or pair at about one site in five, as their records say. Other guests had that search only in a few roomy hosts. About 600 of the searched sites also had a wider search in VASP, which led to a still lower form or pair at about 4% of them, so some of the rest probably have one too.", "lab check": "This method passed its lab check on elemental metals. The main method differed from the measured residual resistivities of 67 solutes and vacancies, in 12 elemental metals, by 30% on average, where our limit for passing is 35%. The 6 vacancies were off by a factor of 1.6 on average (5 too high), and the 12 solutes in cobalt by a factor of 1.6 on average (11 too low). The worst was a magnetic solute, too low by a factor of 4.9 in r²SCAN, but within a quarter in three other functionals. The main method differed from 6 less certain values, among them Ru's only two, by a factor of 2.3 on average. We found no measurement for Rh, Ir or a compound.", "host": {"formula": "TaSi2", "structure": "C40", "space group": "P6_222 (180)", "a, b and c in r²SCAN, Å": [4.776, 4.776, 6.56]}, "defects": [{"defect": "N between the sites", "the added resistivity in the dilute limit, in µΩ·cm per at.%, as a mean over directions": {"r²SCAN": 45.9, "PBEsol": 45.8, "RPBE": 44.7, "LAK": 44.3}, "the methods' range, as % of their mean": 4, "that resistivity along each axis, in r²SCAN": {"a": 52.8, "c": 32.3}, "that resistivity from the small cell, in r²SCAN": {"relaxed": 45.8, "relaxed, with spin–orbit coupling": 45.8}, "the relaxed defect, in r²SCAN": {"nearest atoms' distances from it, Å (and those of their sites in the perfect crystal)": ["2 Si at 1.72 (1.47)", "1 Ta at 2.02 (1.80)"], "largest move of a host atom, Å": 0.32, "swelling of the crystal at a fixed number of sites, Å³, from the stress": 10.4, "Bader charge, e": -2.24, "host atoms' median Bader charges, e": {"Ta": 0.94, "Si": -0.47}}, "search": {"starts": 11, "of which ended in this form": 1, "next lowest ends, in r²SCAN": [{"eV higher, in the small cell": 0.49, "nearest atoms": {"Si": 2, "Ta": 2}, "shortest distance, Å": 1.77}, {"eV higher, in the small cell": 0.57, "nearest atoms": {"Si": 2}, "shortest distance, Å": 1.68}, {"eV higher, in the small cell": 0.78, "nearest atoms": {"Si": 3}, "shortest distance, Å": 1.71}]}}, {"defect": "N bound to a vacancy on the Ta site", "the added resistivity in the dilute limit, in µΩ·cm per at.%, as a mean over directions": {"r²SCAN": 63.8, "PBEsol": 64.1, "RPBE": 63.1, "LAK": 61.7}, "the methods' range, as % of their mean": 4, "that resistivity along each axis, in r²SCAN": {"a": 79.6, "c": 32.3}, "that resistivity from the small cell, in r²SCAN": {"relaxed": 63.7, "with the host's atoms left on their sites": 64.2, "relaxed, with spin–orbit coupling": 62.4}, "the relaxed defect, in r²SCAN": {"nearest atoms' distances from it, Å (and those of their sites in the perfect crystal)": ["2 Si at 1.72 (1.61)"], "largest move of a host atom, Å": 0.18, "distance from the site's middle, Å": 1.42, "swelling of the crystal at a fixed number of sites, Å³, from the stress": 1.1, "Bader charge, e": -2.13, "host atoms' median Bader charges, e": {"Ta": 0.94, "Si": -0.47}}, "search": {"starts": 7, "of which ended in this form": 1, "next lowest ends, in r²SCAN": [{"eV higher, in the large cell": 0.01, "nearest atoms": {"Si": 4}, "shortest distance, Å": 1.82}, {"eV higher, in the small cell": 0.61, "nearest atoms": {"Si": 4}, "shortest distance, Å": 1.84}, {"eV higher, in the small cell": 1.39, "nearest atoms": {"Si": 3}, "shortest distance, Å": 1.81}]}, "doubts": ["Some of these results are doubtful; see the notes after them."], "notes_on_the_results": {"doubts": ["Another form lies within 0.04 eV, and may be the real one."]}}, {"defect": "N bound to a vacancy on the Si site", "the added resistivity in the dilute limit, in µΩ·cm per at.%, as a mean over directions": {"r²SCAN": 68.6, "PBEsol": 66.3, "RPBE": 67.0, "LAK": 68.3}, "the methods' range, as % of their mean": 3, "that resistivity along each axis, in r²SCAN": {"a": 72.0, "c": 61.7}, "that resistivity from the small cell, in r²SCAN": {"relaxed": 69.2, "with the host's atoms left on their sites": 68.0, "relaxed, with spin–orbit coupling": 72.9}, "the relaxed defect, in r²SCAN": {"nearest atoms' distances from it, Å (and those of their sites in the perfect crystal)": ["1 Si at 1.77 (1.61)", "1 Ta at 1.99 (1.94)"], "largest move of a host atom, Å": 0.21, "distance from the site's middle, Å": 1.27, "swelling of the crystal at a fixed number of sites, Å³, from the stress": 2.5, "Bader charge, e": -1.83, "host atoms' median Bader charges, e": {"Ta": 0.94, "Si": -0.47}}, "search": {"starts": 7, "of which ended in this form": 2, "next lowest ends, in r²SCAN": [{"eV higher, in the small cell": 0.46, "nearest atoms": {"Si": 2, "Ta": 2}, "shortest distance, Å": 1.89}, {"eV higher, in the small cell": 0.59, "nearest atoms": {"Ta": 3, "Si": 4}, "shortest distance, Å": 2.29}]}}], "where it sits": {"about": "Each place's energy over the lowest one's, in eV, with any host atom that it replaces returned to the crystal. Vibrations are left out, and this doesn't say how much dissolves. The energies depend on the host's chemical potentials, and are given at the two outer bounds, where one of its own point defects costs nothing. A compound that forms a second phase first can stop an eV or more short of either. A functional is left out if those defects lack it, or if in it they would form by themselves. A place that is lowest at both bounds is lowest at any composition, and otherwise these don't settle it. From the small cell to the large one, the difference between the host's two chemical potentials moves in r²SCAN by about 0.3 eV at the bound that is rich in Si, so these energies may not have converged.", "at the bound that is rich in Ta": {"between the sites": {"r²SCAN": 0.31, "PBEsol": 0.3, "RPBE": 0.42}, "bound to a vacancy on the Ta site": {"r²SCAN": 3.54, "PBEsol": 3.58, "RPBE": 3.32}, "bound to a vacancy on the Si site": {"r²SCAN": 0.0, "PBEsol": 0.0, "RPBE": 0.0}}, "at the bound that is rich in Si": {"between the sites": {"r²SCAN": 0.92, "PBEsol": 0.87, "RPBE": 0.86}, "bound to a vacancy on the Ta site": {"r²SCAN": 0.0, "PBEsol": 0.0, "RPBE": 0.0}, "bound to a vacancy on the Si site": {"r²SCAN": 2.69, "PBEsol": 2.65, "RPBE": 2.32}}, "halfway between those": {"between the sites": {"r²SCAN": 0.0, "PBEsol": 0.0, "RPBE": 0.0}, "bound to a vacancy on the Ta site": {"r²SCAN": 1.16, "PBEsol": 1.21, "RPBE": 1.02}, "bound to a vacancy on the Si site": {"r²SCAN": 0.73, "PBEsol": 0.74, "RPBE": 0.52}}}, "series": ["The resistivity of N between the sites in conductors for wiring", "The resistivity of foreign atoms between the sites of TaSi2", "The resistivity of N in place of an atom in conductors for wiring", "The resistivity of foreign atoms on the Ta site of TaSi2", "The resistivity of foreign atoms on the Si site of TaSi2"], "structures, in r²SCAN": {"crystal": {"primitive vectors, Å": [[4.7755, 0.0, 0.0], [-2.3878, 4.1357, 0.0], [0.0, 0.0, 6.5604]], "atoms, Å": ["Ta -1.1939 2.0679 1.0934", "Ta 1.1939 2.0679 5.467", "Ta 2.3878 0 3.2802", "Si 2.3878 2.8239 3.2802", "Si -1.2517 3.4798 5.467", "Si 1.2517 3.4798 1.0934", "Si 0 1.3119 3.2802", "Si 3.6394 0.6559 5.467", "Si 1.1361 0.6559 1.0934"], "supercell, in primitive vectors": [[3, 0, 0], [0, 3, 0], [0, 0, 3]]}, "N between the sites": {"place in the crystal, Å": [-1.194, 2.068, 5.858], "nearest atoms, from there": ["N 0 0 0", "Si -0.19 1.6 -0.608", "Si 0.19 -1.6 -0.608", "Ta 0 0 2.022", "Ta 2.32 -0.011 -0.408", "Ta -2.32 0.011 -0.408", "Si 1.237 -0.745 -2.672", "Si -1.237 0.745 -2.672", "Si -0.073 2.724 1.809", "Si 0.073 -2.724 1.809", "Si 2.32 -1.428 1.818", "Si -2.32 1.428 1.818", "Si 2.442 1.418 1.813", "Si -2.442 -1.418 1.813", "Ta 1.205 2.09 -2.639", "Ta -1.205 -2.09 -2.639", "Si 2.378 -2.737 -0.376", "Si -2.378 2.737 -0.376", "Si 2.407 2.717 -0.388", "Si -2.407 -2.717 -0.388", "Ta -0.003 4.153 -0.377", "Ta 0.003 -4.153 -0.377", "Si 1.222 -0.788 4.066", "Si -1.222 0.788 4.066", "Si -1.201 3.414 -2.595", "Si 1.201 -3.414 -2.595"]}, "N bound to a vacancy on the Ta site": {"place in the crystal, Å": [-1.194, 2.068, 1.093], "nearest atoms, from there": ["N 0 0 -1.42", "Si 1.104 -0.645 2.081", "Si -1.104 0.645 2.081", "Si 2.289 -1.41 0.011", "Si -2.289 1.41 0.011", "Si -0.089 2.708 0.065", "Si 0.089 -2.708 0.065", "Si -0.125 1.496 -2.259", "Si 0.125 -1.496 -2.259", "Si 2.467 1.416 0.02", "Si -2.467 -1.416 0.02", "Ta 2.368 -0.011 -2.199", "Ta -2.368 0.011 -2.199", "Ta 1.205 2.074 2.206", "Ta -1.205 -2.074 2.206", "Si 2.351 -2.731 -2.178", "Si -2.351 2.731 -2.178", "Si -1.201 3.389 2.204", "Si 1.201 -3.389 2.204", "Si 2.42 2.707 -2.166", "Si -2.42 -2.707 -2.166", "Si 3.581 0.751 2.188", "Si -3.581 -0.751 2.188", "Si -0.073 1.401 4.357", "Si 0.073 -1.401 4.357", "Si 1.196 -0.745 -4.404", "Si -1.196 0.745 -4.404"]}, "N bound to a vacancy on the Si site": {"place in the crystal, Å": [2.388, 2.824, 3.28], "nearest atoms, from there": ["N -1.061 -0.643 0.258", "Si 1.143 0.657 2.15", "Si 0.024 2.556 0.013", "Si -1.117 0.653 -2.254", "Ta -2.318 1.191 -0.015", "Ta -1.179 -0.736 2.245", "Ta 1.202 -0.756 -2.244", "Ta -0.051 -2.683 -0.018", "Si 2.306 -1.386 0.014", "Ta 2.431 1.332 0.005", "Si -2.47 -1.627 -0.149", "Si 1.109 1.921 -2.136", "Si -1.108 1.969 2.185", "Si 1.263 -2.144 2.192", "Si -1.23 -2.171 -2.273", "Ta -1.188 3.382 -2.184", "Ta 1.197 3.407 2.204", "Si 1.245 -3.469 -2.178", "Si -3.623 0.648 2.193", "Si -1.244 -3.472 2.193", "Ta 3.607 -0.758 2.202", "Si 3.647 0.661 -2.19", "Ta -3.605 -0.763 -2.244", "Si 1.129 0.657 -4.39", "Si -1.133 0.667 4.412", "Ta 1.188 -0.758 4.393", "Si 3.498 -2.159 -2.167"]}}, "run_times": ["r²SCAN relaxation of the perfect crystal in our DFT code (9 atoms): 12 s on 8 vCPUs (AMD EPYC).", "r²SCAN relaxations from several starts, without symmetry, in our DFT code, 3 runs (72 to 73 atoms): 2,910 to 5,264 s each on 16 vCPUs (Intel Xeon, Intel Xeon 6975P-C).", "r²SCAN search for lower electronic states in our DFT code, 3 runs (72 to 73 atoms): 671 to 2,382 s each on 16 vCPUs (Intel Xeon).", "PBEsol stresses of the perfect crystal, for its volume, in our DFT code (9 atoms): 28 s on 8 vCPUs (AMD EPYC).", "PBEsol search for lower electronic states in our DFT code, 2 runs (72 to 73 atoms): 507 to 619 s each on 16 vCPUs (Intel Xeon, Intel Xeon 6975P-C).", "RPBE stresses of the perfect crystal, for its volume, in our DFT code (9 atoms): 27 s on 8 vCPUs (AMD EPYC).", "RPBE search for lower electronic states in our DFT code, in which at least one calculation stopped for want of memory: 407 s on 16 vCPUs (Intel Xeon 6975P-C).", "RPBE search for lower electronic states in our DFT code (73 atoms): 20 s on one H100.", "r²SCAN relaxation in our DFT code, in which at least one calculation stopped for want of memory, 4 runs: 108 to 864 s each on 16 vCPUs (AMD EPYC, AMD EPYC 9755, Intel Xeon).", "r²SCAN relaxation in our DFT code, 4 runs (243 to 244 atoms): 37 to 66 s each on one H100.", "r²SCAN residual resistivity in our DFT code, in which at least one calculation stopped for want of memory, 3 runs: 144 to 425 s each on 16 vCPUs (Intel Xeon, Intel Xeon 6975P-C).", "r²SCAN residual resistivity in our DFT code, 3 runs (243 to 244 atoms): 40 to 53 s each on one H100.", "PBEsol residual resistivity in our DFT code, in which at least one calculation stopped for want of memory, 3 runs: 233 to 549 s each on 16 vCPUs (Intel Xeon, Intel Xeon 6975P-C).", "PBEsol residual resistivity in our DFT code, 3 runs (243 to 244 atoms): 32 to 38 s each on one H100.", "RPBE residual resistivity in our DFT code, in which at least one calculation stopped for want of memory, 3 runs: 100 to 169 s each on 16 vCPUs (AMD EPYC, Intel Xeon, Intel Xeon 6975P-C).", "RPBE residual resistivity in our DFT code, 3 runs (243 to 244 atoms): 39 to 41 s each on one H100.", "LAK stresses of the perfect crystal, for its volume, in our DFT code (9 atoms): 35 s on 8 vCPUs (AMD EPYC).", "LAK residual resistivity in our DFT code, in which at least one calculation stopped for want of memory, 3 runs: 157 to 234 s each on 16 vCPUs (Intel Xeon, Intel Xeon 6975P-C).", "LAK residual resistivity in our DFT code, 3 runs (243 to 244 atoms): 51 to 74 s each on one H100.", "r²SCAN residual resistivity in our DFT code, 5 runs (72 to 73 atoms): 237 to 867 s each on 16 vCPUs (AMD EPYC 9755, Intel Xeon, Intel Xeon 6975P-C).", "r²SCAN+SOC residual resistivity in our DFT code, in which at least one calculation stopped for want of memory, 3 runs: 4 to 167 s each on 16 vCPUs (AMD EPYC, Intel Xeon, Intel Xeon 6975P-C).", "r²SCAN+SOC residual resistivity in our DFT code, 3 runs (72 to 73 atoms): 52 to 73 s each on one H100.", "r²SCAN single point on the perfect supercell in our DFT code, 2 runs (72 to 243 atoms): 21 to 67 s each on 16 vCPUs (AMD EPYC).", "PBEsol single point on the perfect supercell in our DFT code (243 atoms): 89 s on 16 vCPUs (AMD EPYC).", "RPBE single point on the perfect supercell in our DFT code (243 atoms): 66 s on 16 vCPUs (AMD EPYC).", "r²SCAN stresses of the perfect crystal, for its volume, in our DFT code (9 atoms): 31 s on 8 vCPUs (AMD EPYC).", "RPBE search for lower electronic states in our DFT code, 2 runs (72 atoms): 322 to 1,724 s each on 16 vCPUs (AMD EPYC, Intel Xeon).", "PBEsol search for lower electronic states in our DFT code, in which at least one calculation stopped for want of memory: 603 s on 16 vCPUs (Intel Xeon 6975P-C).", "PBEsol search for lower electronic states in our DFT code (72 atoms): 22 s on one H100."]}